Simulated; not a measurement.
{"formula": "CaAgBi", "space_group": "P6_3mc", "property": "phonon spectrum", "method": {"name": "harmonic phonons by finite displacements in r²SCAN+rVV10", "program": "The DFT code for the forces and phonopy 4.13 for the interpolation, with our own scripts for the force constants and sums", "known_error": "In our tests on crystals that r²SCAN makes metals without moments, the entropy at 298 K was typically 2% from the measured one and at worst 13% too low (13 crystals), the highest optical frequency at Γ, without any longitudinal shift, typically 4% and at worst 14% (14), and the zone's boundary wasn't tested."}, "notes": ["The force constants are from frozen waves at 8 distinct wavevectors, on a superlattice that is at least 15 Å across.", "The band gap in r²SCAN+rVV10 is too small for Born charges, so the LO–TO splitting is left out near Γ, and the top of each band of modes may be too low. So may the highest frequency, and any gap between the bands may be too wide or not be real.", "The sums over the modes are given whether or not the crystal survives to each temperature, and leave out anharmonicity and thermal expansion.", "The k-points can move a metal's low modes far: in our tests a denser mesh raised one by half in one metal, and made a large imaginary one real in another.", "An instability that the Fermi surface causes between the calculated wavevectors could be missed, as could a weak one to a uniform strain.", "The Debye temperature is that of a Debye spectrum with the same mean frequency, and can lie far from the usual one, which rests on the sound waves.", "The dispersion's lines are in the reciprocal axes of the conventional cell, and run from Γ up to the wave that doubles the primitive cell. A point with * is interpolated, which is least sure for the lowest branches, and can make a real mode imaginary. Without the LO–TO splitting, its longitudinal modes may be too low at ζ = 0, and any interpolated point is less sure.", "The vibrations are calculated without spin–orbit coupling, which can shift them with such heavy atoms."], "caution": "Some of these results are doubtful; see the notes after them.", "values": {"has_imaginary_modes": false, "highest_frequency_cm-1": 208, "optical_frequencies_at_gamma_cm-1": [58, 58, 71, 80, 87, 105, 105, 120, 120, 132, 157, 157, 157, 157, 208], "frequencies_at_zone_boundary_cm-1": {"M": [32, 46, 51, 56, 60, 67, 85, 99, 101, 107, 110, 123, 133, 152, 159, 165, 175, 189], "A": [40, 40, 40, 40, 56, 56, 86, 86, 113, 113, 113, 113, 157, 157, 157, 157, 179, 179], "L": [46, 46, 47, 47, 62, 62, 94, 94, 109, 109, 111, 111, 157, 157, 160, 160, 172, 172]}, "dispersion_cm-1": {"(ζ, 0, 0)": {"ζ = 0": [0, 0, 0, 58, 58, 71, 80, 87, 105, 105, 120, 120, 132, 157, 157, 157, 157, 208], "ζ = 1/8*": [17, 19, 34, 59, 59, 71, 78, 81, 104, 110, 117, 121, 134, 155, 156, 161, 165, 201], "ζ = 1/4*": [28, 36, 55, 58, 60, 72, 76, 80, 103, 110, 116, 122, 136, 154, 156, 164, 176, 188], "ζ = 3/8*": [32, 44, 51, 58, 61, 69, 84, 91, 102, 107, 114, 123, 135, 153, 157, 165, 176, 188], "ζ = 1/2": [32, 46, 51, 56, 60, 67, 85, 99, 101, 107, 110, 123, 133, 152, 159, 165, 175, 189]}, "(ζ, ζ, 0)": {"ζ = 0": [0, 0, 0, 58, 58, 71, 80, 87, 105, 105, 120, 120, 132, 157, 157, 157, 157, 208], "ζ = 1/6": [36, 39, 54, 58, 61, 68, 77, 83, 108, 110, 112, 122, 136, 155, 156, 163, 180, 184], "ζ = 1/4*": [48, 48, 52, 53, 61, 64, 84, 92, 100, 108, 120, 122, 133, 156, 157, 165, 178, 180], "ζ = 1/3": [49, 49, 50, 61, 62, 62, 87, 87, 104, 104, 117, 129, 131, 157, 157, 172, 172, 176], "ζ = 1/2": [32, 46, 51, 56, 60, 67, 85, 99, 101, 107, 110, 123, 133, 152, 159, 165, 175, 189]}, "(0, 0, ζ)": {"ζ = 0": [0, 0, 0, 58, 58, 71, 80, 87, 105, 105, 120, 120, 132, 157, 157, 157, 157, 208], "ζ = 1/8*": [11, 11, 18, 57, 57, 70, 80, 87, 106, 106, 120, 120, 136, 157, 157, 157, 157, 207], "ζ = 1/4*": [21, 21, 34, 53, 53, 66, 81, 88, 108, 108, 118, 118, 148, 157, 157, 157, 157, 201], "ζ = 3/8*": [31, 31, 46, 47, 47, 62, 83, 87, 110, 110, 116, 116, 157, 157, 157, 157, 164, 192], "ζ = 1/2": [40, 40, 40, 40, 56, 56, 86, 86, 113, 113, 113, 113, 157, 157, 157, 157, 179, 179]}}, "density_of_states": {"bin_width_cm-1": 20, "percent_of_modes": [0, 4, 19, 12, 10, 18, 6, 13, 15, 3, 0]}, "mean_frequency_cm-1": 106, "mean_frequency_by_element_cm-1": {"Ca": 151, "Ag": 85, "Bi": 82}, "debye_temperature_of_the_mean_frequency_K": 203, "widest_gap_cm-1": 0, "zero_point_energy_meV_per_atom": 19.7, "vibrational_free_energy_meV_per_atom": {"50 K": 18, "100 K": 11, "200 K": -19, "298 K": -60, "600 K": -230, "1000 K": -516}, "vibrational_entropy_J_per_K_mol_atoms": {"50 K": 8.3, "100 K": 19.9, "200 K": 35.3, "298 K": 44.9, "600 K": 62.1, "1000 K": 74.8}, "isochoric_heat_capacity_J_per_K_mol_atoms": {"50 K": 12.8, "100 K": 20.2, "200 K": 23.6, "298 K": 24.3, "600 K": 24.8, "1000 K": 24.9}, "isochoric_specific_heat_at_298_K_J_per_g_K": 0.204, "mean_on_site_force_constant_N_per_m": {"Ca": 56, "Ag": 54, "Bi": 97}, "rms_displacement_along_one_axis_at_298_K_Å": {"Ca": 0.113, "Ag": 0.129, "Bi": 0.097}, "rms_displacement_along_one_axis_at_0_K_Å": {"Ca": 0.056, "Ag": 0.047, "Bi": 0.035}, "rms_displacement_by_axis_at_298_K_Å": {"Ca": {"c": 0.108, "perpendicular to c": 0.116}, "Ag": {"c": 0.152, "perpendicular to c": 0.117}, "Bi": {"c": 0.1, "perpendicular to c": 0.096}}}, "measured": ["Measured: Debye temperature 185 K (single crystal, calorimetric, low-temperature Cp/T fit with T^3 and T^5 terms)."], "structure": {"cell": {"a": 4.826, "c": 7.761}, "sites": [["Ca", "2a", 0, 0, 0], ["Ag", "2b", "1/3", "2/3", 0.1828], ["Bi", "2b", "1/3", "2/3", 0.7842]], "relaxed_in": "r²SCAN+rVV10", "starting_structure": "a calculated one from the Materials Project"}, "ground_state": {"method": "r²SCAN+rVV10", "program": "dft", "energy_above_hull_meV_per_atom": 0, "magnetic_order": "none"}, "notes_on_the_results": {"notes": ["With so small a gap the electrons are smeared by 0.15 eV, as a metal's are, which can put some of them across it.", "The zone's boundary is listed only where a wave doubles the cell. The softest mode there has 52% of its kinetic energy on Bi and 39% on Ag, and moves the atoms mostly perpendicular to c. Ag moves furthest.", "The spectrum has no gap wider than 6 cm⁻¹.", "It's calculated as a metal, without LO–TO splitting, so if the real crystal has a gap, the top of each band of modes may be too low.", "The remaining notes are on the crystal's structure and ground state.", "In r²SCAN+rVV10, a gap as narrow as this crystal's is often half the real one, or less.", "Spin–orbit coupling takes the ground state's density of states at the Fermi level from 0.00 to 0.04 per eV per atom."]}, "run_times": {"this_property": ["r²SCAN+rVV10 single point (6 atoms, 864 k-points): 33 s on 4 vCPUs (AMD EPYC).", "r²SCAN+rVV10 single point, 37 runs: from 15 s (6 atoms, 864 k-points) to 7.9 min (36 atoms, 144 k-points) on 16 vCPUs (AMD EPYC), summing to 94 min.", "phonopy, phonon spectrum and thermal properties from given force constants (6 atoms): 2 s on 4 vCPUs (Intel Xeon).", "phonopy, phonon density of states from given force constants (6 atoms): 2 s on 4 vCPUs (Intel Xeon).", "phonopy, phonon dispersion from given force constants (6 atoms): 2 s on 4 vCPUs (Intel Xeon).", "Together these used 25 vCPU-hours."]}}